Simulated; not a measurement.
{"formula": "CuMg14ZnO16", "space_group": "Pmmm", "property": "magnetic ground state among collinear orders", "method": {"name": "r²SCAN", "program": "dft", "known_error": "On insulators without a U in our tests, it told rightly whether a magnet has a net moment or is an antiferromagnet in 124 of 135, missed measured ordered moments by 0.4 μB on average, and gave an order to 9 of 22 that really have none. Its competing phases and elements may have used any of our builds. Put on one zero, their energies agreed within 0.13 meV per atom in nine of ten, but about one magnetic run in fifty ended in another state."}, "notes": ["The moments are spins alone, and a site's is that within a sphere whose radius is about 0.4 of its atom's shortest bond.", "A label such as O5 counts that element's sites, in the structure's order."], "caution": "Some of these results are doubtful; see the notes after them.", "values": {"magnetic_order": "antiferromagnetic", "kind_of_order_is_decided_in_this_method": true, "net_moment_μB_per_formula_unit": 0.0, "site_moments_μB": {"Cu": [0.58, -0.58], "O5": [0.07, -0.07]}, "list_of_orders": [{"order": "spins opposed in all of the Cu–Cu pairs at 4.21 Å, all at 8.38 Å and none at 8.46 Å", "energy_meV_per_magnetic_atom": -10.2}, {"order": "the ground state's order (spins opposed in all of the Cu–Cu pairs at 4.21 Å, all at 8.38 Å and all at 8.46 Å)", "energy_meV_per_magnetic_atom": -10.1}, {"order": "spins opposed in all of the Cu–Cu pairs at 4.21 Å, none at 8.38 Å and all at 8.46 Å", "energy_meV_per_magnetic_atom": -9.6}, {"order": "spins opposed in all of the Cu–Cu pairs at 4.21 Å, none at 8.38 Å and none at 8.46 Å", "energy_meV_per_magnetic_atom": -9.6}, {"order": "parallel spins", "energy_meV_per_magnetic_atom": 0}]}, "structure": {"cell": {"a": 4.199, "b": 8.372, "c": 8.491}, "sites": [["Cu", "1a", 0, 0, 0], ["Mg", "1c", 0, 0, 0.5], ["Mg", "1g", 0, 0.5, 0.5], ["Mg", "2o", 0.5, 0.2474, 0], ["Mg", "2p", 0.5, 0.2498, 0.5], ["Mg", "2s", 0.5, 0, 0.251], ["Mg", "2t", 0.5, 0.5, 0.2497], ["Mg", "4u", 0, 0.2474, 0.2508], ["Zn", "1e", 0, 0.5, 0], ["O", "1b", 0.5, 0, 0], ["O", "1d", 0.5, 0, 0.5], ["O", "1f", 0.5, 0.5, 0], ["O", "1h", 0.5, 0.5, 0.5], ["O", "2m", 0, 0.2416, 0], ["O", "2n", 0, 0.2526, 0.5], ["O", "2q", 0, 0, 0.261], ["O", "2r", 0, 0.5, 0.2496], ["O", "4v", 0.5, 0.2503, 0.2486]], "relaxed_in": "r²SCAN", "starting_structure": "a calculated one from the Materials Project"}, "ground_state": {"method": "r²SCAN", "program": "dft", "energy_above_hull_meV_per_atom": 20}, "notes_on_the_results": {"notes": ["By their coarse meshes of k-points, the list's energies can be several meV off.", "Spins are opposed in all of the Cu–Cu pairs at 4.20 Å. The spins form alternating (111) layers, 3.4 Å apart. The pairs that O bridges at over 140° are Cu–O–Cu at 4.20 Å (180°), all opposed.", "This is the lowest state found from nine collinear starts. The list's distances and energies, per Cu, are from rougher runs with fewer k-points, on the structure relaxed from parallel spins. With the two compared states relaxed and with the full k-points, this state lies 15.9 meV per Cu below parallel spins. The order that is lowest in the list has no final run to set against this one, so the pattern of the opposed spins is in doubt. The list leaves out further states, from −0.9 up. In the list, the state at 0 is a metal.", "Without a U, the gap in r²SCAN of a compound with moments on an open d shell can be several times too narrow."]}}